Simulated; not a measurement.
{"material": "amorphous Si₀.₇Ti₀.₃O₂ on GaN", "family": "amorphous insulators on GaN and silicon carbide", "design": {"channel": "GaN", "host": "Si", "guest": "Ti", "share": 0.3, "nitrogen": 0}, "what": "one cell of amorphous Si₀.₇Ti₀.₃O₂", "formula": "Ti11O74Si26", "method": "Quenched from the melt with the learned potential PET-MAD, which also gave the vibrations, and relaxed with its cell in r²SCAN (our DFT code). The gap with vibrations is from one snapshot, so its difference from the gap at rest is noisy. A gap is at Γ. It passes over one filled level for every 20 anions, and up to as many empty ones that are spread over fewer than ten atoms. The optical permittivity is from r²SCAN in VASP.", "check_against_measurements": {"summary": "Barriers for holes were compared with 18 photoemission values from three groups, mostly of simple oxides on GaN. A change of insulator within one group's values was 0.63 eV off, against 1.03 eV for predicting no change, but among the metal oxides alone it was hardly better than predicting no change. Barriers for electrons failed the same check (1.6 eV off, no better than no change), and oxynitrides, the interface's own dipole and the other properties are unchecked.", "properties": {"barrier for holes": {"bar": "missed, with an error in a change of 0.63 eV, where 0.5 was allowed and predicting no change gives 1.03", "least_change_taken_as_resolved": "0.65 eV"}}, "failed": {"barrier for electrons": "an error in a change of 1.63 eV, against a bar of 0.50 and 1.60 for predicting no change"}}, "known_limit": "Against 12 measured cases on GaN and SiC, ten of this method's conduction edges were within about 0.8 eV, as often high as low. MgO's was about 3 eV too low, and that of an oxide of Al and Ti 1.5 eV too high. So a change in the barrier for electrons between insulators was no better than predicting none.", "caveats": ["By our own rule, a cell is partly crystallised if its cations' strongest Bragg peak is over half a perfect crystal's. Glassy ones have 0.15 to 0.4 of it, and some lie between.", "The hybrid's gaps of these glasses can miss those of real films by about 2 eV either way. Silica's is 9.9 eV against a measured 8.9 (Afanas'ev and Stesmans, 2000), and MgO's barriers on GaN are 2.3 eV for holes and 0.1 for electrons, against a measured 1.2 and 2.8 (Supardan and colleagues, 2019)."], "quench_ps": 13.8, "partly_crystallised": false, "density_g_cm3": 2.279, "optical_permittivity_zz": 2.465, "gap_ev": {"r2scan": 4.332, "hse06": 5.627, "dielectric_dependent_pbe0": 8.027, "dielectric_dependent_pbe0_with_vibrations": 7.649}, "cations": {"Si": {"anions_around": 4.0, "median_bond_angstrom": 1.619}, "Ti": {"anions_around": 4.273, "median_bond_angstrom": 1.819}}, "largest_force_left_ev_angstrom": 0.041, "structure_from_learned_potential": {"lattice_angstrom": [[12.088, 0.0, 0.0], [0.0, 12.088, 0.0], [0.0, 0.0, 12.088]], "sites_fractional": [["Si", 0.9069, 0.2194, 0.3625], ["O", 0.801, 0.0754, 0.7376], ["Ti", 0.3479, 0.9019, 0.0406], ["O", 0.4874, 0.3976, 0.6762], ["O", 0.4082, 0.6002, 0.6193], ["Si", 0.477, 0.7918, 0.436], ["Si", 0.6485, 0.5056, 0.8583], ["O", 0.9492, 0.9704, 0.1424], ["O", 0.6232, 0.4066, 0.3276], ["O", 0.1832, 0.9537, 0.3044], ["O", 0.3419, 0.5139, 0.787], ["Si", 0.4342, 0.1744, 0.3971], ["Ti", 0.6628, 0.0703, 0.7106], ["O", 0.1482, 0.8957, 0.512], ["O", 0.2562, 0.9133, 0.9231], ["O", 0.0136, 0.1517, 0.7143], ["O", 0.6811, 0.7648, 0.724], ["O", 0.7657, 0.563, 0.8445], ["O", 0.9402, 0.1231, 0.4506], ["Si", 0.4978, 0.5039, 0.0674], ["O", 0.2181, 0.3274, 0.3804], ["O", 0.0925, 0.3478, 0.7531], ["Si", 0.114, 0.8749, 0.3844], ["Si", 0.8698, 0.6213, 0.5205], ["O", 0.968, 0.5069, 0.8388], ["O", 0.9848, 0.6376, 0.4532], ["O", 0.604, 0.5061, 0.985], ["O", 0.2227, 0.1776, 0.7861], ["O", 0.3599, 0.7708, 0.1164], ["O", 0.5626, 0.8112, 0.1809], ["Si", 0.4596, 0.726, 0.194], ["Ti", 0.1144, 0.3856, 0.2908], ["O", 0.5812, 0.0193, 0.8229], ["O", 0.3202, 0.0031, 0.1457], ["O", 0.1012, 0.5345, 0.3017], ["Si", 0.0466, 0.6526, 0.3346], ["Si", 0.6758, 0.1375, 0.1041], ["O", 0.475, 0.2513, 0.2971], ["Ti", 0.9555, 0.0126, 0.7339], ["O", 0.3453, 0.3263, 0.8922], ["O", 0.6051, 0.2065, 0.6833], ["O", 0.9085, 0.7791, 0.019], ["Ti", 0.8901, 0.9831, 0.4568], ["Si", 0.4579, 0.5231, 0.714], ["O", 0.0165, 0.1661, 0.0702], ["O", 0.8035, 0.527, 0.4489], ["Si", 0.0913, 0.4698, 0.8066], ["Si", 0.2953, 0.2023, 0.8947], ["Si", 0.9518, 0.8066, 0.8939], ["Ti", 0.2566, 0.5596, 0.6269], ["O", 0.1294, 0.3406, 0.1475], ["Si", 0.137, 0.2129, 0.106], ["O", 0.7364, 0.9889, 0.3977], ["O", 0.433, 0.7282, 0.3267], ["Ti", 0.6558, 0.902, 0.2489], ["Si", 0.5678, 0.326, 0.2362], ["Si", 0.9161, 0.0994, 0.1283], ["O", 0.3491, 0.0845, 0.3474], ["Si", 0.2567, 0.3059, 0.5074], ["O", 0.1716, 0.2337, 0.5818], ["O", 0.6378, 0.9656, 0.5851], ["O", 0.1394, 0.7493, 0.347], ["O", 0.5688, 0.7333, 0.5094], ["O", 0.381, 0.5084, 0.0011], ["O", 0.8012, 0.1198, 0.0604], ["O", 0.4817, 0.9445, 0.9947], ["O", 0.8812, 0.5743, 0.6468], ["O", 0.9704, 0.7005, 0.2343], ["O", 0.3756, 0.2419, 0.4962], ["O", 0.2491, 0.8104, 0.7315], ["O", 0.3801, 0.8451, 0.5093], ["O", 0.9946, 0.3184, 0.3466], ["O", 0.5498, 0.9049, 0.3849], ["Ti", 0.6834, 0.7966, 0.5945], ["O", 0.9816, 0.9006, 0.3696], ["O", 0.796, 0.2774, 0.4081], ["Ti", 0.251, 0.8114, 0.581], ["O", 0.6571, 0.3811, 0.8061], ["O", 0.6445, 0.0313, 0.1817], ["O", 0.5042, 0.3928, 0.1404], ["O", 0.1362, 0.5576, 0.717], ["O", 0.7802, 0.8318, 0.2205], ["O", 0.2168, 0.6744, 0.5409], ["O", 0.8062, 0.7385, 0.5216], ["O", 0.5563, 0.5729, 0.7869], ["O", 0.1009, 0.9603, 0.7561], ["O", 0.9143, 0.9292, 0.8565], ["O", 0.1799, 0.1489, 0.2164], ["O", 0.5452, 0.1135, 0.4475], ["Si", 0.1725, 0.8716, 0.8254], ["Si", 0.2593, 0.0492, 0.2545], ["O", 0.2205, 0.1932, 0.0052], ["O", 0.589, 0.1398, 0.0033], ["O", 0.399, 0.1196, 0.8989], ["O", 0.9073, 0.7178, 0.8058], ["Si", 0.3082, 0.4535, 0.9041], ["O", 0.6764, 0.3835, 0.5809], ["Si", 0.5129, 0.0575, 0.9296], ["Si", 0.6153, 0.0022, 0.4574], ["Ti", 0.723, 0.403, 0.4416], ["Si", 0.6081, 0.339, 0.6874], ["O", 0.9105, 0.9491, 0.5958], ["O", 0.2647, 0.427, 0.562], ["O", 0.661, 0.2477, 0.1785], ["O", 0.4986, 0.6059, 0.1534], ["Si", 0.8798, 0.5908, 0.7809], ["O", 0.8894, 0.1542, 0.2479], ["O", 0.0863, 0.7933, 0.8927], ["Ti", 0.9159, 0.8218, 0.1605], ["Si", 0.1234, 0.2258, 0.7083], ["O", 0.1758, 0.4687, 0.9137]]}, "structure_after_r2scan": {"lattice_angstrom": [[12.215, 0.157, -0.02], [0.157, 12.179, -0.117], [-0.02, -0.117, 11.959]], "sites_fractional": [["Si", 0.9055, 0.2223, 0.3615], ["O", 0.8069, 0.0834, 0.7427], ["Ti", 0.3527, 0.8982, 0.0373], ["O", 0.4924, 0.392, 0.6753], ["O", 0.4086, 0.5954, 0.6255], ["Si", 0.4804, 0.7928, 0.4371], ["Si", 0.6525, 0.5003, 0.8596], ["O", 0.9525, 0.9684, 0.1357], ["O", 0.6109, 0.4078, 0.334], ["O", 0.1891, 0.9465, 0.3051], ["O", 0.3438, 0.5018, 0.7887], ["Si", 0.4316, 0.1719, 0.3959], ["Ti", 0.6704, 0.0737, 0.7141], ["O", 0.1492, 0.8938, 0.5131], ["O", 0.2526, 0.9075, 0.9259], ["O", 0.0189, 0.1574, 0.7144], ["O", 0.6719, 0.763, 0.7317], ["O", 0.7662, 0.5592, 0.843], ["O", 0.9352, 0.134, 0.4585], ["Si", 0.5022, 0.5011, 0.0689], ["O", 0.2147, 0.3277, 0.3768], ["O", 0.0964, 0.3534, 0.7563], ["Si", 0.1139, 0.875, 0.3837], ["Si", 0.8646, 0.623, 0.5193], ["O", 0.9716, 0.5144, 0.8388], ["O", 0.9779, 0.6399, 0.4513], ["O", 0.609, 0.4963, 0.9877], ["O", 0.2276, 0.1826, 0.781], ["O", 0.3691, 0.7686, 0.1112], ["O", 0.5678, 0.8114, 0.1796], ["Si", 0.4681, 0.7265, 0.1913], ["Ti", 0.1103, 0.3849, 0.2871], ["O", 0.586, 0.0278, 0.8247], ["O", 0.3228, 0.9981, 0.1454], ["O", 0.0945, 0.5338, 0.2983], ["Si", 0.0407, 0.6531, 0.3326], ["Si", 0.6725, 0.1368, 0.1096], ["O", 0.4741, 0.2461, 0.2961], ["Ti", 0.9608, 0.0197, 0.7343], ["O", 0.3369, 0.3238, 0.9096], ["O", 0.6148, 0.2062, 0.6734], ["O", 0.9077, 0.7796, 0.0117], ["Ti", 0.8912, 0.994, 0.4565], ["Si", 0.4583, 0.5154, 0.7178], ["O", 0.0089, 0.1656, 0.0708], ["O", 0.796, 0.535, 0.443], ["Si", 0.0951, 0.4767, 0.8081], ["Si", 0.292, 0.2005, 0.8971], ["Si", 0.95, 0.8068, 0.8859], ["Ti", 0.2588, 0.5614, 0.6264], ["O", 0.1291, 0.3333, 0.1441], ["Si", 0.131, 0.2047, 0.1047], ["O", 0.7365, 0.9949, 0.402], ["O", 0.439, 0.731, 0.3246], ["Ti", 0.6571, 0.9035, 0.2491], ["Si", 0.5629, 0.3247, 0.2399], ["Si", 0.9134, 0.096, 0.1278], ["O", 0.3458, 0.0851, 0.3459], ["Si", 0.2547, 0.3078, 0.5048], ["O", 0.1696, 0.2397, 0.5785], ["O", 0.64, 0.9656, 0.5908], ["O", 0.1321, 0.7476, 0.3469], ["O", 0.5662, 0.7303, 0.5145], ["O", 0.386, 0.5107, 0.0023], ["O", 0.7962, 0.115, 0.0635], ["O", 0.4832, 0.9434, 0.9896], ["O", 0.879, 0.5697, 0.6435], ["O", 0.9666, 0.7025, 0.2309], ["O", 0.3727, 0.2426, 0.4951], ["O", 0.2487, 0.8068, 0.7304], ["O", 0.3819, 0.8486, 0.508], ["O", 0.9942, 0.3148, 0.3393], ["O", 0.5576, 0.9006, 0.3898], ["Ti", 0.6764, 0.7961, 0.6016], ["O", 0.9847, 0.9114, 0.3682], ["O", 0.7951, 0.2876, 0.3985], ["Ti", 0.2547, 0.8106, 0.5786], ["O", 0.6642, 0.3767, 0.8046], ["O", 0.6406, 0.0342, 0.1882], ["O", 0.5012, 0.3918, 0.1424], ["O", 0.14, 0.5613, 0.718], ["O", 0.7839, 0.8396, 0.219], ["O", 0.2235, 0.6742, 0.536], ["O", 0.8016, 0.7406, 0.5298], ["O", 0.5553, 0.5648, 0.792], ["O", 0.1036, 0.9643, 0.7598], ["O", 0.9148, 0.9293, 0.8494], ["O", 0.1726, 0.1385, 0.2144], ["O", 0.5394, 0.1083, 0.4496], ["Si", 0.1711, 0.8692, 0.8248], ["Si", 0.2578, 0.0435, 0.254], ["O", 0.2115, 0.1799, 0.0011], ["O", 0.5825, 0.1397, 0.011], ["O", 0.3973, 0.1187, 0.8994], ["O", 0.9, 0.7182, 0.7998], ["Si", 0.3085, 0.4532, 0.9099], ["O", 0.6817, 0.3879, 0.5809], ["Si", 0.5117, 0.0583, 0.9317], ["Si", 0.6166, 0.0018, 0.4623], ["Ti", 0.7198, 0.4106, 0.4388], ["Si", 0.615, 0.3379, 0.6838], ["O", 0.9178, 0.9575, 0.5946], ["O", 0.2653, 0.4286, 0.56], ["O", 0.6605, 0.2491, 0.1833], ["O", 0.5089, 0.6054, 0.1534], ["Si", 0.8776, 0.5904, 0.779], ["O", 0.8887, 0.1445, 0.2527], ["O", 0.0832, 0.7903, 0.8831], ["Ti", 0.9167, 0.823, 0.1545], ["Si", 0.1256, 0.2314, 0.7073], ["O", 0.178, 0.4784, 0.9173]]}, "run_times": ["r²SCAN and HSE06 on the channel's crystal in our DFT code (4 atoms): 11 s on 16 vCPUs (Intel Xeon).", "melt, quench and vibrations of the glass with PET-MAD, 6 runs (111 atoms): 951 to 2,157 s each on 4 vCPUs (AMD EPYC, Intel Xeon).", "r²SCAN relaxation of the glass in our DFT code, 6 runs (111 atoms): 108 to 285 s each on 16 vCPUs (AMD EPYC).", "levels of the glass in our DFT code, once with HSE06 and twice with dielectric-dependent PBE0, 6 runs (111 atoms): 272 to 908 s each on 16 vCPUs (AMD EPYC, Intel Xeon).", "melt and quench of the insulator on the channel with PET-MAD, 10 runs (297 atoms): 1,196 to 1,668 s each on 16 vCPUs (AMD EPYC).", "r²SCAN relaxation of the stack in our DFT code, 10 runs (387 atoms): 305 to 554 s each on 16 vCPUs (AMD EPYC)."]}